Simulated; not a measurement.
{"formula": "Sc2Rh", "space_group": "Fddd", "property": "orbital make-up of the electronic states", "method": {"name": "r²SCAN, with Löwdin's projections of the states", "program": "our DFT code", "known_error": "In our tests on 61 crystals, our DFT code and VASP agreed within 0.05 eV on a centre and 1 point on a share nine times in ten, but another choice of orbitals often changes a share by 10 to 60% of itself, and typically moves a centre by 0.1 eV, or by 0.3 for an early metal's d and 0.7 for a metal's p."}, "notes": ["Our DFT code projects the states on free atoms' orbitals, made orthogonal by Löwdin's method, and our own script averages over energy, so counts and shares are approximate.", "A shell's centre is the mean energy of the middle 80% of its filled states, over all its element's atoms, and its marks are the means around their 10% and 90% points. Its count includes its share of the bonds, so a formally empty shell has one too.", "Energies are from the Fermi level, and states are counted down to −12 eV, or −17 for Sc 3d. A shell may have gaps between its marks, so its centre is a mean and needn't be a level. Weight in a distant band can pull a mark far out, and the centre too.", "Densities of states are of both spins, and are converged to about 5%, except beside narrow peaks and in dips. Those at the Fermi level are averaged over about 0.1 eV, so beside a steep edge they take in its tail.", "The rest of the states lies in shells that aren't named, such as most elements' outer s, or in no orbital, as between the atoms. Most metals' empty p shells aren't projected on, so their neighbours' counts and shares take in part of that weight.", "The d shell of Sc is wide enough to take in part of the neighbours' states, so its weight in the filled states and at the Fermi level can be too high."], "caution": "The crystal's structure or ground state is in some doubt; see the notes after the results.", "structure": {"origin_choice": 2, "cell": {"a": 5.179, "b": 10.278, "c": 18.044}, "sites": [["Sc", "16f", 0.125, 0.2817, 0.125], ["Sc", "16g", 0.125, 0.125, 0.5356], ["Rh", "16g", 0.125, 0.125, 0.2485]], "relaxed_in": "r²SCAN", "starting_structure": "a calculated one, made by putting other elements into a structure from the Materials Project or the Crystallography Open Database and relaxing it with the learned potential PET-OMat"}, "values": {"filled_shells": {"Sc 3d": {"electrons_per_atom": 1.8, "centre_eV": -1.75, "lower_mark_eV": -3.6, "upper_mark_eV": -0.2}, "Rh 4d": {"electrons_per_atom": 8.4, "centre_eV": -2.87, "lower_mark_eV": -3.8, "upper_mark_eV": -1.6}}, "states_at_the_fermi_level_per_eV_per_atom": 0.76, "mean_states_per_eV_per_atom_in_ranges_from_the_fermi_level": {"−1.5 to 0 eV": 0.66, "−0.3 to 0 eV": 0.92, "0 to 0.3 eV": 0.88, "0 to 1.5 eV": 1.2}, "shares_at_the_fermi_level_percent": {"Sc 3d": 72, "Rh 4d": 8, "the rest": 20}, "states_at_the_fermi_level_per_eV_per_atom_of_its_element": {"Sc 3d": 0.83, "Rh 4d": 0.18}}, "ground_state": {"method": "r²SCAN", "program": "our DFT code", "energy_above_hull_meV_per_atom": 42, "magnetic_order": "ferromagnetic", "kind_of_order_is_decided_in_this_method": false}, "notes_on_the_results": {"notes": ["Within 1.5 eV of the Fermi level the density of states, per eV and atom and averaged over about 0.1 eV, is highest (1.54) at +1.20 eV. Within 1.5 eV of the Fermi level it is lowest (0.48) at −0.70 eV.", "The remaining notes are on the crystal's structure and ground state.", "Another structure of this formula, one built by analogy with a form of Sc₂Ir, in space group Fd-3m, lies 15 meV per atom below the crystal.", "The magnetic order is undecided, since the lowest states are too close to rank with confidence. DFT often gives a metal weak moments that the real one lacks, so this one's may not be real."]}, "run_times": {"this_property": ["Our DFT code, r²SCAN single point with density of states (12 atoms, 8×8×8 k-mesh, 15×15×15 k-mesh for the density of states, spin-polarised): 3.2 min on 16 vCPUs (Intel Xeon)."]}}